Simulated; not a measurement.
{"formula": "Ba2Mg4InSn3", "space_group": "P-4m2", "property": "electric field gradients and quadrupole couplings", "method": {"name": "r²SCAN", "program": "dft", "known_error": "In our tests on 74 crystals, 83 quadrupole couplings of various elements lay typically 10% from the measured ones, and within 25% four times in five, though small ones can be far off."}, "notes": ["The gradients are for atoms at rest. Vzz is the tensor's principal value of largest size. A coupling is the size of eQVzz/h, for the isotope's tabulated quadrupole moment Q (Stone, IAEA, INDC(NDS)-0833, 2021). A site's number counts its element's sites in the structure's order.", "Spin–orbit coupling is left out, which can move the gradients at and beside In and Sn. In our tests it moved some heavy elements' by next to nothing, and Bi's in Bi₂Se₃ by over half."], "values": {"sites": {"Ba": {"Vzz_1e21_V_per_m2": 3.9, "asymmetry": 0.44, "isotope": "137Ba", "quadrupole_coupling_size_MHz": 22.2, "highest_NQR_line_MHz": 11.5}, "Mg1": {"Vzz_1e21_V_per_m2": -0.2, "asymmetry": 0.0, "isotope": "25Mg", "quadrupole_coupling_size_MHz": 0.948, "highest_NQR_line_MHz": 0.284}, "Mg2": {"Vzz_1e21_V_per_m2": -0.26, "asymmetry": 0.0, "isotope": "25Mg", "quadrupole_coupling_size_MHz": 1.26, "highest_NQR_line_MHz": 0.378}, "Mg3": {"Vzz_1e21_V_per_m2": -0.75, "asymmetry": 0.22, "isotope": "25Mg", "quadrupole_coupling_size_MHz": 3.59, "highest_NQR_line_MHz": 1.07}, "In": {"Vzz_1e21_V_per_m2": -19.7, "asymmetry": 0.0, "Vzz_axis": "along c", "isotope": "115In", "quadrupole_coupling_size_MHz": 367, "highest_NQR_line_MHz": 61.2}, "Sn1": {"Vzz_1e21_V_per_m2": -17.9, "asymmetry": 0.0}, "Sn2": {"Vzz_1e21_V_per_m2": 0.84, "asymmetry": 0.25}}}, "structure": {"cell": {"a": 4.866, "c": 12.349}, "sites": [["Ba", "2g", 0, 0.5, 0.249], ["Mg", "1a", 0, 0, 0], ["Mg", "1b", 0.5, 0.5, 0], ["Mg", "2g", 0, 0.5, 0.6356], ["In", "1c", 0.5, 0.5, 0.5], ["Sn", "1d", 0, 0, 0.5], ["Sn", "2g", 0, 0.5, 0.8652]], "relaxed_in": "r²SCAN", "starting_structure": "a calculated one from the Alexandria database"}, "ground_state": {"method": "r²SCAN", "program": "dft", "energy_above_hull_meV_per_atom": 1, "magnetic_order": "none"}, "notes_on_the_results": {"notes": ["By Löwdin's projections, In's p orbital along the axis of Vzz holds 1.15 electrons, and the two across it 0.73 each on average. These counts move charge from anions to cations, so they compare only between sites with like neighbours, and to about 0.03 electron. In our tests such counts followed large changes of a gradient, but not always those of about 10%.", "At Ba, Mg1, Mg2, Mg3, Sn1 and Sn2, a coarser mesh of k-points may change the gradient by up to a quarter, or by 0.04 × 10²¹ V/m² where it is small."]}, "run_times": {"this_property": ["r²SCAN single point with electric field gradients, 2 runs (10 atoms): 17 s (726 k-points) and 25 s (1,352 k-points) on 16 vCPUs (AMD EPYC).", "r²SCAN single point (10 atoms, 294 k-points): 35 s on 4 vCPUs (AMD EPYC).", "Together these used 14 vCPU-minutes."]}}